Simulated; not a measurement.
{"series": "Ions by the loss of Cl from MPhCl2, in the gas", "what_changes": "the central atom, M", "about": "These values are gathered from the members' own records, and the series may have further members that aren't given here. A pair of members is compared in the methods that have both. The methods disagree on it if two put it in opposite orders, each by more than any stated margin, and it's otherwise too close to tell if one is within that margin. Signs are counted likewise. A percentage is null where the mean size is within the margin. Agreement between methods doesn't show that they're right.", "quantities": [{"quantity": "the threshold at 0 K of dissociative attachment, with the electron on what is lost, in eV", "methods_and_checks": ["A threshold is the least energy that an electron has to bring for the parts at rest, with no barrier or resonance calculated, and a negative one means that the step gives out energy. Single points in PySCF, in a triple-zeta basis with diffuse functions (quadruple zeta for CCSD(T)), on ωB97X-D3(BJ) structures, with a shared spin–orbit shift and, unless the value is vertical, zero-point energy. A member may never have been made. Each ion has the lowest form that any start reached. Other isomers weren't searched for, and may lie lower. Thresholds of attachment aren't checked against measurements."], "members": [{"member": "e⁻ + ScPhCl2 → ScPhCl + Cl⁻", "note": "ScPhCl2 has 1 further Sc–C contact at a bonding distance (2.47 Å) and 1 further Sc–H contact at a bonding distance (2.22 Å). ScPhCl has 1 further Sc–C contact at a bonding distance (2.53 Å) and 1 further Sc–H contact at a bonding distance (2.28 Å).", "ωB97M-V": 1.65, "PBE0-D3(BJ)": 1.7, "r²SCAN-D4": 1.76, "B2GP-PLYP-D3(BJ)": 1.8, "CCSD(T)": 1.85}, {"member": "e⁻ + YPhCl2 → YPhCl + Cl⁻", "note": "YPhCl2 has 1 further Y–C contact at a bonding distance (2.65 Å) and 1 further Y–H contact at a bonding distance (2.36 Å). YPhCl has 1 further Y–C contact at a bonding distance (2.74 Å) and 1 further Y–H contact at a bonding distance (2.49 Å).", "ωB97M-V": 1.82, "PBE0-D3(BJ)": 1.77, "r²SCAN-D4": 1.78, "B2GP-PLYP-D3(BJ)": 1.83, "CCSD(T)": 1.82}, {"member": "e⁻ + LaPhCl2 → LaPhCl + Cl⁻", "note": "LaPhCl2 has 1 further La–C contact at a bonding distance (2.85 Å) and 1 further La–H contact at a bonding distance (2.55 Å). LaPhCl has 1 further La–C contact at a bonding distance (2.91 Å) and 1 further La–H contact at a bonding distance (2.65 Å).", "ωB97M-V": 1.83, "PBE0-D3(BJ)": 1.76, "r²SCAN-D4": 1.73, "B2GP-PLYP-D3(BJ)": 1.82, "CCSD(T)": 1.75}, {"member": "e⁻ + BPhCl2 → BPhCl + Cl⁻", "ωB97M-V": 1.75, "PBE0-D3(BJ)": 1.65, "r²SCAN-D4": 1.53, "B2GP-PLYP-D3(BJ)": 1.66, "CCSD(T)": 1.69}, {"member": "e⁻ + AlPhCl2 → AlPhCl + Cl⁻", "ωB97M-V": 1.63, "PBE0-D3(BJ)": 1.48, "r²SCAN-D4": 1.48, "B2GP-PLYP-D3(BJ)": 1.57, "CCSD(T)": 1.62}, {"member": "e⁻ + GaPhCl2 → GaPhCl + Cl⁻", "ωB97M-V": 0.83, "PBE0-D3(BJ)": 0.84, "r²SCAN-D4": 0.8, "B2GP-PLYP-D3(BJ)": 0.89, "CCSD(T)": 0.92}, {"member": "e⁻ + InPhCl2 → InPhCl + Cl⁻", "ωB97M-V": 0.41, "PBE0-D3(BJ)": 0.37, "r²SCAN-D4": 0.32, "B2GP-PLYP-D3(BJ)": 0.39, "CCSD(T)": 0.43}, {"member": "e⁻ + SiPhCl2 → SiPhCl + Cl⁻", "ωB97M-V": -0.45, "PBE0-D3(BJ)": -0.11, "r²SCAN-D4": -0.02, "B2GP-PLYP-D3(BJ)": -0.28, "CCSD(T)": -0.34}, {"member": "e⁻ + PPhCl2 → PPhCl + Cl⁻", "ωB97M-V": -0.25, "PBE0-D3(BJ)": -0.29, "r²SCAN-D4": -0.38, "B2GP-PLYP-D3(BJ)": -0.22, "CCSD(T)": -0.28}, {"member": "e⁻ + AsPhCl2 → AsPhCl + Cl⁻", "ωB97M-V": -0.39, "PBE0-D3(BJ)": -0.35, "r²SCAN-D4": -0.42, "B2GP-PLYP-D3(BJ)": -0.3, "CCSD(T)": -0.36}, {"member": "e⁻ + SbPhCl2 → SbPhCl + Cl⁻", "ωB97M-V": -0.22, "PBE0-D3(BJ)": -0.16, "r²SCAN-D4": -0.21, "B2GP-PLYP-D3(BJ)": -0.13, "CCSD(T)": -0.16}], "agreement": {"margin": 0.05, "all methods": {"on_each_member's_sign": {"agree": 10, "disagree": 0, "too_close_to_tell": 1}, "on_each_pair's_order": {"agree": 44, "disagree": 5, "too_close_to_tell": 6}}, "PBE0-D3(BJ) against ωB97M-V": {"on_each_member's_sign": {"agree": 11, "disagree": 0}, "on_each_pair's_order": {"agree": 48, "disagree": 2, "too_close_to_tell": 5}, "mean_difference": 0.00455, "mean_absolute_difference_as_percent_of_the_mean_size": 8.5, "mean_absolute_difference_in_changes_between_members_as_percent_of_their_mean_size": 11.8}, "r²SCAN-D4 against ωB97M-V": {"on_each_member's_sign": {"agree": 10, "disagree": 0, "too_close_to_tell": 1}, "on_each_pair's_order": {"agree": 44, "disagree": 4, "too_close_to_tell": 7}, "mean_difference": -0.0218, "mean_absolute_difference_as_percent_of_the_mean_size": 11.9, "mean_absolute_difference_in_changes_between_members_as_percent_of_their_mean_size": 15.7}, "B2GP-PLYP-D3(BJ) against ωB97M-V": {"on_each_member's_sign": {"agree": 11, "disagree": 0}, "on_each_pair's_order": {"agree": 48, "disagree": 1, "too_close_to_tell": 6}, "mean_difference": 0.0382, "mean_absolute_difference_as_percent_of_the_mean_size": 6.9, "mean_absolute_difference_in_changes_between_members_as_percent_of_their_mean_size": 8.7}, "CCSD(T) against ωB97M-V": {"on_each_member's_sign": {"agree": 11, "disagree": 0}, "on_each_pair's_order": {"agree": 48, "disagree": 2, "too_close_to_tell": 5}, "mean_difference": 0.03, "mean_absolute_difference_as_percent_of_the_mean_size": 6.1, "mean_absolute_difference_in_changes_between_members_as_percent_of_their_mean_size": 8.4}}}, {"quantity": "the threshold at 0 K of dissociative ionisation, in eV", "methods_and_checks": ["A threshold is the least energy that an electron has to bring for the parts at rest, with no barrier or resonance calculated, and a negative one means that the step gives out energy. Single points in PySCF, in a triple-zeta basis with diffuse functions (quadruple zeta for CCSD(T)), on ωB97X-D3(BJ) structures, with a shared spin–orbit shift and, unless the value is vertical, zero-point energy. A member may never have been made. Each ion has the lowest form that any start reached. Other isomers weren't searched for, and may lie lower. The check that follows covers only the members that are marked as within it. On 16 measured thresholds of dissociative ionisation (of halomethanes, three hydrides and three carbonyls), ωB97M-V is off by a mean of 0.25 eV (2.1%), which passes the limit of 3% that was set beforehand, as do its trends."], "members": [{"member": "e⁻ + ScPhCl2 → ScPhCl⁺ + Cl + 2 e⁻", "note": "ScPhCl2 has 1 further Sc–C contact at a bonding distance (2.47 Å) and 1 further Sc–H contact at a bonding distance (2.22 Å).", "ωB97M-V": 11.38, "PBE0-D3(BJ)": 11.29, "r²SCAN-D4": 11.32, "B2GP-PLYP-D3(BJ)": 11.41, "CCSD(T)": 11.48}, {"member": "e⁻ + YPhCl2 → YPhCl⁺ + Cl + 2 e⁻", "note": "YPhCl2 has 1 further Y–C contact at a bonding distance (2.65 Å) and 1 further Y–H contact at a bonding distance (2.36 Å).", "ωB97M-V": 11.18, "PBE0-D3(BJ)": 11.06, "r²SCAN-D4": 11.09, "B2GP-PLYP-D3(BJ)": 11.17, "CCSD(T)": 11.21}, {"member": "e⁻ + LaPhCl2 → LaPhCl⁺ + Cl + 2 e⁻", "note": "LaPhCl2 has 1 further La–C contact at a bonding distance (2.85 Å) and 1 further La–H contact at a bonding distance (2.55 Å).", "ωB97M-V": 10.63, "PBE0-D3(BJ)": 10.53, "r²SCAN-D4": 10.56, "B2GP-PLYP-D3(BJ)": 10.62, "CCSD(T)": 10.58}, {"member": "e⁻ + BPhCl2 → BPhCl⁺ + Cl + 2 e⁻", "ωB97M-V": 11.53, "PBE0-D3(BJ)": 11.55, "r²SCAN-D4": 11.52, "B2GP-PLYP-D3(BJ)": 11.45, "CCSD(T)": 11.59}, {"member": "e⁻ + AlPhCl2 → AlPhCl⁺ + Cl + 2 e⁻", "ωB97M-V": 11.89, "PBE0-D3(BJ)": 11.86, "r²SCAN-D4": 11.95, "B2GP-PLYP-D3(BJ)": 11.83, "CCSD(T)": 11.96}, {"member": "e⁻ + GaPhCl2 → GaPhCl⁺ + Cl + 2 e⁻", "ωB97M-V": 11.2, "PBE0-D3(BJ)": 11.14, "r²SCAN-D4": 11.23, "B2GP-PLYP-D3(BJ)": 11.14, "CCSD(T)": 11.27}, {"member": "e⁻ + InPhCl2 → InPhCl⁺ + Cl + 2 e⁻", "ωB97M-V": 10.77, "PBE0-D3(BJ)": 10.66, "r²SCAN-D4": 10.73, "B2GP-PLYP-D3(BJ)": 10.66, "CCSD(T)": 10.77}, {"member": "e⁻ + SiPhCl2 → SiPhCl⁺ + Cl + 2 e⁻", "ωB97M-V": 11.39, "PBE0-D3(BJ)": 11.43, "r²SCAN-D4": 11.44, "B2GP-PLYP-D3(BJ)": 11.33, "CCSD(T)": 11.46}, {"member": "e⁻ + PPhCl2 → PPhCl⁺ + Cl + 2 e⁻", "ωB97M-V": 10.75, "PBE0-D3(BJ)": 10.75, "r²SCAN-D4": 10.71, "B2GP-PLYP-D3(BJ)": 10.63, "CCSD(T)": 10.74}, {"member": "e⁻ + AsPhCl2 → AsPhCl⁺ + Cl + 2 e⁻", "ωB97M-V": 10.74, "PBE0-D3(BJ)": 10.7, "r²SCAN-D4": 10.68, "B2GP-PLYP-D3(BJ)": 10.62, "CCSD(T)": 10.72}, {"member": "e⁻ + SbPhCl2 → SbPhCl⁺ + Cl + 2 e⁻", "ωB97M-V": 10.81, "PBE0-D3(BJ)": 10.73, "r²SCAN-D4": 10.74, "B2GP-PLYP-D3(BJ)": 10.67, "CCSD(T)": 10.77}], "agreement": {"margin": 0.05, "all methods": {"on_each_member's_sign": {"agree": 11, "disagree": 0}, "on_each_pair's_order": {"agree": 42, "disagree": 1, "too_close_to_tell": 12}}, "PBE0-D3(BJ) against ωB97M-V": {"on_each_member's_sign": {"agree": 11, "disagree": 0}, "on_each_pair's_order": {"agree": 47, "disagree": 0, "too_close_to_tell": 8}, "mean_difference": -0.0518, "mean_absolute_difference_as_percent_of_the_mean_size": 0.6, "mean_absolute_difference_in_changes_between_members_as_percent_of_their_mean_size": 13.7}, "r²SCAN-D4 against ωB97M-V": {"on_each_member's_sign": {"agree": 11, "disagree": 0}, "on_each_pair's_order": {"agree": 48, "disagree": 0, "too_close_to_tell": 7}, "mean_difference": -0.0273, "mean_absolute_difference_as_percent_of_the_mean_size": 0.5, "mean_absolute_difference_in_changes_between_members_as_percent_of_their_mean_size": 12.7}, "B2GP-PLYP-D3(BJ) against ωB97M-V": {"on_each_member's_sign": {"agree": 11, "disagree": 0}, "on_each_pair's_order": {"agree": 42, "disagree": 0, "too_close_to_tell": 13}, "mean_difference": -0.0673, "mean_absolute_difference_as_percent_of_the_mean_size": 0.7, "mean_absolute_difference_in_changes_between_members_as_percent_of_their_mean_size": 13.4}, "CCSD(T) against ωB97M-V": {"on_each_member's_sign": {"agree": 11, "disagree": 0}, "on_each_pair's_order": {"agree": 47, "disagree": 0, "too_close_to_tell": 8}, "mean_difference": 0.0255, "mean_absolute_difference_as_percent_of_the_mean_size": 0.4, "mean_absolute_difference_in_changes_between_members_as_percent_of_their_mean_size": 12.9}}}, {"quantity": "the threshold at 0 K of dissociative attachment, with the electron on what remains, in eV", "methods_and_checks": ["A threshold is the least energy that an electron has to bring for the parts at rest, with no barrier or resonance calculated, and a negative one means that the step gives out energy. Single points in PySCF, in a triple-zeta basis with diffuse functions (quadruple zeta for CCSD(T)), on ωB97X-D3(BJ) structures, with a shared spin–orbit shift and, unless the value is vertical, zero-point energy. A member may never have been made. Each ion has the lowest form that any start reached. Other isomers weren't searched for, and may lie lower. Thresholds of attachment aren't checked against measurements."], "members": [{"member": "e⁻ + ScPhCl2 → ScPhCl⁻ (rearranged) + Cl", "note": "ScPhCl2 has 1 further Sc–C contact at a bonding distance (2.47 Å) and 1 further Sc–H contact at a bonding distance (2.22 Å). ScPhCl⁻ has 1 stretched or broken Sc–H bond (3.29 Å). So this value isn't comparable with an intact ion's. In ωB97M-V, ScPhCl⁻ is a mixture of spins (⟨S²⟩ is 0.22, against 0.00 for a pure singlet), and no energy is corrected for that.", "ωB97M-V": 4.18, "PBE0-D3(BJ)": 4.17, "r²SCAN-D4": 4.3, "B2GP-PLYP-D3(BJ)": 4.36, "CCSD(T)": 4.2}, {"member": "e⁻ + YPhCl2 → YPhCl⁻ (rearranged) + Cl", "note": "YPhCl2 has 1 further Y–C contact at a bonding distance (2.65 Å) and 1 further Y–H contact at a bonding distance (2.36 Å). YPhCl⁻ has 1 stretched or broken Y–H bond (3.49 Å). So this value isn't comparable with an intact ion's.", "ωB97M-V": 4.22, "PBE0-D3(BJ)": 4.22, "r²SCAN-D4": 4.44, "B2GP-PLYP-D3(BJ)": 4.13, "CCSD(T)": 3.98}, {"member": "e⁻ + LaPhCl2 → LaPhCl⁻ (rearranged) + Cl", "note": "LaPhCl2 has 1 further La–C contact at a bonding distance (2.85 Å) and 1 further La–H contact at a bonding distance (2.55 Å). LaPhCl⁻ has 1 stretched or broken La–H bond (3.63 Å). So this value isn't comparable with an intact ion's. In the reference determinant of CCSD(T), LaPhCl⁻ is a mixture of spins (⟨S²⟩ is 0.51, against 0.00 for a pure singlet), which makes CCSD(T) less sure.", "ωB97M-V": 4.45, "PBE0-D3(BJ)": 4.41, "r²SCAN-D4": 4.36, "B2GP-PLYP-D3(BJ)": 4.32, "CCSD(T)": 4.17}, {"member": "e⁻ + BPhCl2 → BPhCl⁻ + Cl", "note": "The methods disagree on the spin of BPhCl⁻: the triplet is lower in PBE0-D3(BJ) and r²SCAN-D4, by up to 0.31 eV. The relaxed BPhCl⁻ is taken as the singlet in every method.", "ωB97M-V": 4.46, "PBE0-D3(BJ)": 4.52, "r²SCAN-D4": 4.48, "B2GP-PLYP-D3(BJ)": 4.47, "CCSD(T)": 4.33}, {"member": "e⁻ + AlPhCl2 → AlPhCl⁻ + Cl", "ωB97M-V": 3.35, "PBE0-D3(BJ)": 3.34, "r²SCAN-D4": 3.49, "B2GP-PLYP-D3(BJ)": 3.38, "CCSD(T)": 3.29}, {"member": "e⁻ + GaPhCl2 → GaPhCl⁻ + Cl", "ωB97M-V": 2.2, "PBE0-D3(BJ)": 2.29, "r²SCAN-D4": 2.33, "B2GP-PLYP-D3(BJ)": 2.26, "CCSD(T)": 2.21}, {"member": "e⁻ + InPhCl2 → InPhCl⁻ + Cl", "ωB97M-V": 1.56, "PBE0-D3(BJ)": 1.58, "r²SCAN-D4": 1.59, "B2GP-PLYP-D3(BJ)": 1.47, "CCSD(T)": 1.46}, {"member": "e⁻ + SiPhCl2 → SiPhCl⁻ + Cl", "ωB97M-V": 2.05, "PBE0-D3(BJ)": 2.09, "r²SCAN-D4": 2.12, "B2GP-PLYP-D3(BJ)": 2.13, "CCSD(T)": 1.99}, {"member": "e⁻ + PPhCl2 → PPhCl⁻ + Cl", "ωB97M-V": 1.71, "PBE0-D3(BJ)": 1.65, "r²SCAN-D4": 1.58, "B2GP-PLYP-D3(BJ)": 1.6, "CCSD(T)": 1.55}, {"member": "e⁻ + AsPhCl2 → AsPhCl⁻ + Cl", "ωB97M-V": 1.56, "PBE0-D3(BJ)": 1.56, "r²SCAN-D4": 1.51, "B2GP-PLYP-D3(BJ)": 1.52, "CCSD(T)": 1.45}, {"member": "e⁻ + SbPhCl2 → SbPhCl⁻ + Cl", "ωB97M-V": 1.69, "PBE0-D3(BJ)": 1.71, "r²SCAN-D4": 1.7, "B2GP-PLYP-D3(BJ)": 1.69, "CCSD(T)": 1.63}], "agreement": {"margin": 0.05, "all methods": {"on_each_member's_sign": {"agree": 11, "disagree": 0}, "on_each_pair's_order": {"agree": 47, "disagree": 2, "too_close_to_tell": 6}}, "PBE0-D3(BJ) against ωB97M-V": {"on_each_member's_sign": {"agree": 11, "disagree": 0}, "on_each_pair's_order": {"agree": 51, "disagree": 0, "too_close_to_tell": 4}, "mean_difference": 0.01, "mean_absolute_difference_as_percent_of_the_mean_size": 1.1, "mean_absolute_difference_in_changes_between_members_as_percent_of_their_mean_size": 3.5}, "r²SCAN-D4 against ωB97M-V": {"on_each_member's_sign": {"agree": 11, "disagree": 0}, "on_each_pair's_order": {"agree": 48, "disagree": 1, "too_close_to_tell": 6}, "mean_difference": 0.0427, "mean_absolute_difference_as_percent_of_the_mean_size": 3.2, "mean_absolute_difference_in_changes_between_members_as_percent_of_their_mean_size": 8.7}, "B2GP-PLYP-D3(BJ) against ωB97M-V": {"on_each_member's_sign": {"agree": 11, "disagree": 0}, "on_each_pair's_order": {"agree": 50, "disagree": 0, "too_close_to_tell": 5}, "mean_difference": -0.00909, "mean_absolute_difference_as_percent_of_the_mean_size": 2.6, "mean_absolute_difference_in_changes_between_members_as_percent_of_their_mean_size": 7.6}, "CCSD(T) against ωB97M-V": {"on_each_member's_sign": {"agree": 11, "disagree": 0}, "on_each_pair's_order": {"agree": 50, "disagree": 0, "too_close_to_tell": 5}, "mean_difference": -0.106, "mean_absolute_difference_as_percent_of_the_mean_size": 3.9, "mean_absolute_difference_in_changes_between_members_as_percent_of_their_mean_size": 7.5}}}]}